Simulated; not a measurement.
{"formula": "SrTiSi3O9", "space_group": "P-6c2", "property": "refractive index and optical absorption", "method": {"name": "r²SCAN by independent particles, moved to HSE06's gap, without excitons, local fields, phonons or spin–orbit coupling", "program": "dft", "known_error": "In our tests on 54 crystals with direct gaps over 1.2 eV, it missed the refractive index measured below the gap by 3% on average, while Abbe numbers were about a quarter too high, and absorption near the edge was often only half the measured."}, "notes": ["The onsets share the error of HSE06's gap. In our tests on 35 oxides of early transition metals to which it gave over 4 eV, HSE06's gap was always wider than the measured one, mostly an edge of absorption, by 1.0 eV on average.", "The remaining notes are on the crystal's structure and ground state.", "In a wide-gap oxide of Ti, V, Nb, Ta, Mo or W, the gap in r²SCAN is typically 0 to 15% below the measured edge of absorption, by our tests."], "values": {"refractive_index_at_long_wavelengths": 1.72, "electronic_permittivity": 2.96, "refractive_index_at_589_nm": 1.75, "refractive_index_at_589_nm_by_polarisation": {"across c": 1.74, "along c": 1.76}, "birefringence_at_long_wavelengths": 0.023, "birefringence_at_589_nm": 0.028, "abbe_number": 38, "onset_of_direct_absorption_at_1_per_μm_eV": 5.08, "onset_above_band_gap_eV": 0.06, "onset_of_direct_absorption_at_10_per_μm_eV": 5.32, "direct_absorption_at_589_nm_per_μm": 0, "efficiency_of_an_ideal_solar_cell_0.5_μm_thick_by_direct_absorption_percent": 0.0}, "structure": {"cell": {"a": 6.515, "c": 9.82}, "sites": [["Sr", "2a", 0, 0, 0], ["Ti", "2c", "1/3", "2/3", 0], ["Si", "6k", 0.4383, 0.0429, 0.25], ["O", "6k", 0.4104, 0.2791, 0.25], ["O", "12l", 0.0978, 0.4086, 0.1124]], "relaxed_in": "r²SCAN", "starting_structure": "a guess, made by putting other elements into a known structure and scaling its cell"}, "ground_state": {"method": "r²SCAN", "program": "dft", "energy_above_hull_meV_per_atom": 8, "magnetic_order": "none"}, "notes_on_the_results": {"notes": ["Every transition is moved up by 1.35 eV, which makes the least direct gap 5.07 eV, as in HSE06. The band gap in HSE06 is 5.02 eV, and without phonons nothing is absorbed between the two.", "The transition across r²SCAN's least direct gap, at M, is weak: its Kane energy 2|p|²/m is 0.04 eV, as a mean over polarisations (0.00 across c and 0.13 along c). No transition at that point up to 3.0 eV higher has a mean Kane energy of 1 eV.", "Some polarisation reaches 1 per μm at 5.07 eV, and at 5.25 eV all of them do, a spread of 0.18 eV. By axis, it is first reached at 5.25 eV across c and 5.07 eV along c.", "Up to 12 eV, the mean ε₂, smoothed, has peaks of 2.3 at 6.3 eV, 2.4 at 8.6 eV, 2.5 at 10.0 eV and 2.4 at 11.3 eV."]}, "run_times": {"this_property": ["HSE06 single point with band energies (28 atoms, 18 k-points, bands at 2 k-points): 27 s on 16 vCPUs (AMD EPYC).", "r²SCAN single point with independent-particle optics, 2 runs (28 atoms, 75 k-points): 29 s (1 k-point for the optics, 67 empty bands) and 7.0 min (100 empty bands) on 4 vCPUs (AMD EPYC).", "Together these used 37 vCPU-minutes."]}}